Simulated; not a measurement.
{"fragment": "cyclo[CCHCH2CH(O)CHCH]", "formula": "C6H6O", "face": "Ru(10-15)", "about": "Part of a network of reactions for the thermal atomic layer deposition of Ru on itself. The slab was cut from the crystal at rev-vdW-DF2's lattice (a = 2.711, c = 4.276 Å), and is 7.2 Å thick, with its lowest 50% of atoms held. It has narrow (0001) terraces, between steps of both close-packed sorts. In rev-vdW-DF2's tests of this slab with Cl, CO and an adatom, a finer k-mesh than the energies' moved an energy of adsorption by up to 0.01 eV (0.6%), a wider cell (where the site was the same) by 0.01 eV (0.6%), and more held layers by 0.13 eV (7.0%), where the percentages are of those energies' mean size.", "method": "Plane-wave PAW DFT. rev-vdW-DF2 made the structures and vibrations, from starts that learned potentials proposed, and r²SCAN+rVV10, optB88-vdW and RPBE are single points on those structures. optB88-vdW is close kin to rev-vdW-DF2, so their agreement shows little, and RPBE has no dispersion, so it binds large fragments too weakly. A star marks what is adsorbed. Each fragment is alone in its cell on a clean face, where a film that grows is crowded and rough. Energies are electronic, with no zero-point energy unless they say so. The slab is Ru80, with its lowest 40 atoms held, in a cell of 1.35 nm² by 25 Å, with a dipole correction. Its k-mesh is 2×2 shifted for structures and 3×3 for energies, which are extrapolated from a Gaussian smearing of 0.2 eV. Each energy had a search for lower electronic states. rev-vdW-DF2's also tested for a magnet, and the other methods have spin only where it found one. Free molecules and solids were relaxed in rev-vdW-DF2 too, in cells and meshes of their own, and each method has one cutoff for them and the slab. Atoms count as bonded within 1.22 times the sum of their covalent radii plus 0.1 Å, and hollows of different stacking aren't told apart. Wavenumbers are with the slab held still, so by the reduced mass the stretch of a bond to one of its atoms is too low, by up to about half where that atom is much the lighter.", "search": "The learned potential PET-MAD relaxed 112 starts, which were made by docking it at random sites. It then tried 96 changes to the lowest. Another learned potential relaxed 144 more starts. DFT relaxed 5 of the proposed structures.", "known_errors": ["Against 9 binding energies of H, O and small molecules on Ru, Rh and Ir, derived from measurements, the mean absolute error was 0.33 eV (29% of the mean size) in rev-vdW-DF2, 0.49 (43%) in r²SCAN+rVV10, 0.33 (29%) in optB88-vdW and 0.29 (25%) in RPBE. In rev-vdW-DF2, all of them were too strong. RPBE's error is mostly that of NH₃ and two alkanes, which it binds too weakly or not at all. In rev-vdW-DF2, 7 differences between them of over 0.2 eV (0.61 on average) were 25% off, and 100% had the right sign. So rev-vdW-DF2 missed our pass mark (0.2 eV and 25%, with differences under 50% off and 85% right in sign). Trends between faces are barely tested. No measured case had a halogen, a precursor or a large ligand, or was on Mo or a compound.", "A random 75 early fragments were searched again, about three times as hard and from another seed. In rev-vdW-DF2 that found a state over 0.1 eV lower (3% of a mean formation energy) in 6 of them, by at most 0.8 eV. The larger ones among them had had about 50 to 65 starts on PET-MAD, where later ones have 112."], "first_starts_that_became_something_else_on_PET-MAD": {"cyclo[C(O)CH2CHCCHCH]* + H*": 17, "[C]1[CH][CH2][CH]2[O][CH]2[CH]1*": 4, "cyclo[CCH(O)CH2CHCCH]* + H*": 2, "cyclo[CCCH2CH(O)CHCH]* + H*": 1, "others": 3}, "formation_energy_eV": {"reaction": "H2O(g) + 6 CH4(g) → cyclo[CCHCH2CH(O)CHCH]* + 10 H2(g)", "rev-vdW-DF2": 4.96, "r²SCAN+rVV10": 5.46, "optB88-vdW": 5.05, "RPBE": 7.85, "range": "2.89 eV, 50% of their mean size (0.50 eV without RPBE)", "signs": "agree"}, "in_rev-vdW-DF2": {"bonded": "O to 2 Ru; C to 1 Ru (×2); C to 2 Ru; C to 3 Ru", "bonds_to_the_slab_Å": {"O1–Ru(s)": [2.02, 2.19], "C4–Ru(s)": [2.15], "C6–Ru(s)": [2.39, 2.44], "C8–Ru(s)": [2.03, 2.38, 2.42], "C9–Ru(s)": [2.15]}, "own_bonds_Å": {"O1–C2": 1.45, "C2–C4": 1.53, "C4–C6": 1.45, "C6–C8": 1.46, "C8–C9": 1.45, "C2–C11": 1.53, "C9–C11": 1.52}, "bader_charge_e": -1.11, "bader_charges_e": {"O1": -0.97, "C2": 0.47, "C4": -0.16, "C6": -0.17, "C8": -0.28, "C9": -0.14, "C11": 0.04}, "work_function_eV": {"clean": 4.87, "with_it": 4.35}, "d_band_centre_of_the_bonded_atoms_when_clean_eV": -1.46, "largest_move_of_a_slab_atom_Å": 0.1, "wavenumbers_cm-1": "129 188 196 239 264 277 310 362 466 482 523 579 625 720 752 778 802 846 890 929 933 972 1046 1074 1146 1172 1213 1254 1278 1301 1314 1323 1395 2748 2842 2893 2916 2956 2973", "poses_and_their_eV_above_it_on_the_structures_mesh": [["O to 2 Ru; C to 1 Ru (×2); C to 2 Ru; C to 3 Ru", 0.0], ["O to 2 Ru; C to 1 Ru (×3); C to 2 Ru", 0.1], ["O to 1 Ru; C to 1 Ru (×3); C to 2 Ru", 0.15], ["O to 2 Ru; C to 1 Ru (×3); C to 2 Ru", 0.26], ["O to 2 Ru; C to 1 Ru (×2); C to 2 Ru (×2); H to 1 Ru", 0.36]], "structure_Å": "O1 0.00 0.00 0.73; C2 -0.02 -0.93 1.83; H3 0.46 -0.39 2.66; C4 0.77 -2.21 1.58; H5 1.43 -2.50 2.42; C6 0.06 -3.29 0.92; H7 0.40 -4.32 1.09; C8 -1.38 -3.21 0.63; C9 -2.17 -2.21 1.32; H10 -3.11 -2.61 1.77; C11 -1.47 -1.23 2.24; H12 -1.44 -1.65 3.26; H13 -2.03 -0.27 2.31; Ru(s) -0.55 -0.12 -1.39; Ru(s) 1.81 0.15 -0.17; Ru(s) 2.08 -2.52 -0.09; Ru(s) -0.22 -2.86 -1.47; Ru(s) -2.62 -1.71 -0.73; Ru(s) -2.30 -4.41 -0.72"}, "run_times": ["a search for a fragment's poses with the learned potential PET-MAD (93 atoms): 728 s on 16 vCPUs (AMD EPYC).", "relaxations with a learned potential, and not DFT (93 atoms): 26 s on one shared H100.", "rev-vdW-DF2 relaxation of a slab, 6 runs (80 to 93 atoms): 45 to 959 s each on 16 vCPUs (AMD EPYC, Intel Xeon).", "rev-vdW-DF2 single point on a slab, with a search for lower electronic states, 4 runs (80 to 93 atoms): 31 to 956 s each on 16 vCPUs (AMD EPYC, Intel Xeon).", "r²SCAN+rVV10 single point on a slab, with a search for lower electronic states, 2 runs (80 to 93 atoms): 170 to 278 s each on 16 vCPUs (AMD EPYC).", "optB88-vdW single point on a slab, with a search for lower electronic states, 2 runs (80 to 93 atoms): 45 to 123 s each on 16 vCPUs (AMD EPYC, Intel Xeon).", "RPBE single point on a slab, with a search for lower electronic states, 2 runs (80 to 93 atoms): 39 to 90 s each on 16 vCPUs (AMD EPYC, Intel Xeon).", "rev-vdW-DF2 force constants of an adsorbate by finite differences in the DFT code, 3 runs (93 atoms): 576 to 3,028 s each on 16 vCPUs (AMD EPYC, Intel Xeon)."]}